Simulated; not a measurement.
{"formula": "BaPb2Ti2O7", "space_group": "R32", "property": "refractive index and optical absorption", "method": {"name": "r²SCAN with spin–orbit coupling, by independent particles, with the shift that would give HSE06's gap without the coupling, and without excitons, local fields or phonons", "program": "dft", "known_error": "In our tests it missed 15 measured gaps of compounds of Tl, Pb or Bi by 0.4 eV on average, mostly too low, and eight refractive indices were 4% too high."}, "notes": ["Each transition is smeared by 0.1 eV, which limits how well an onset is placed.", "The onsets share the error of HSE06's gap. In our tests on 35 oxides of early transition metals to which it gave over 4 eV, HSE06's gap was always wider than the measured one, mostly an edge of absorption, by 1.0 eV on average.", "The remaining notes are on the crystal's structure and ground state.", "In a wide-gap oxide of Ti, V, Nb, Ta, Mo or W, the gap in r²SCAN is typically 0 to 15% below the measured edge of absorption, by our tests.", "With spin–orbit coupling a gap in r²SCAN is usually too narrow, so it needn't be nearer the real one than the gap without."], "structure": {"cell": {"a": 5.724, "c": 24.316}, "sites": [["Ba", "3a", 0, 0, 0], ["Pb", "6c", 0, 0, 0.2138], ["Ti", "6c", 0, 0, 0.4239], ["O", "3b", 0, 0, 0.5], ["O", "18f", 0.0132, 0.3895, 0.0682]], "relaxed_in": "r²SCAN", "starting_structure": "a calculated one from the Alexandria database"}, "values": {"refractive_index_at_long_wavelengths": 1.99, "electronic_permittivity": 3.95, "refractive_index_at_589_nm": 2.05, "refractive_index_at_589_nm_by_polarisation": {"across c": 2.09, "along c": 1.96}, "birefringence_at_long_wavelengths": 0.115, "birefringence_at_589_nm": 0.132, "abbe_number": 22, "onset_of_direct_absorption_at_1_per_μm_eV": 4.52, "onset_above_band_gap_eV": 0.43, "onset_of_direct_absorption_at_10_per_μm_eV": 4.63, "direct_absorption_at_589_nm_per_μm": 0, "efficiency_of_an_ideal_solar_cell_0.5_μm_thick_by_direct_absorption_percent": 0.0}, "ground_state": {"method": "r²SCAN", "program": "dft", "energy_above_hull_meV_per_atom": 74, "magnetic_order": "none"}, "notes_on_the_results": {"notes": ["Every transition is moved up by 0.71 eV, which without the coupling would make the least direct gap 4.82 eV, as in HSE06. The coupling narrows r²SCAN's least direct gap by 0.31 eV, to 3.81 eV, which the shift makes 4.52 eV. It narrows r²SCAN's band gap by 0.17 eV, and the same change turns the 4.25 eV in HSE06 into 4.09 eV.", "Some polarisation reaches 1 per μm at 4.52 eV, and at 4.61 eV all of them do, a spread of 0.09 eV. By axis, it is first reached at 4.52 eV across c and 4.61 eV along c.", "Up to 12 eV, the mean ε₂, smoothed by 0.1 eV, has peaks of 3.2 at 4.8 eV, 5.8 at 6.8 eV, 5.8 at 7.4 eV and 5.0 at 9.4 eV.", "Without the coupling, by the same functional and shift, absorption would reach 1 per μm at 4.82 eV, which is 0.57 eV above its band gap of 4.25 eV; the index at 589 nm would be 2.04; the Abbe number would be 23.5; a film's efficiency would be 0.0%."]}, "run_times": {"this_property": ["r²SCAN single point (12 atoms, 49 k-points): 10 s on 4 vCPUs (Intel Xeon).", "HSE06 single point with band energies (12 atoms, 25 k-points, bands at 6 k-points): 17 s on 16 vCPUs (Intel Xeon).", "r²SCAN+SOC single point with band energies (12 atoms, 49 k-points, with a search for the band edges over many further k-points): 22 s on 16 vCPUs (Intel Xeon).", "r²SCAN+SOC single point with independent-particle optics (12 atoms, 108 k-points, 6,912-point k-mesh for the optics, 226 bands): 21 min on 16 vCPUs (Intel Xeon).", "r²SCAN single point with independent-particle optics (12 atoms, 108 k-points, 6,912-point k-mesh for the optics, 113 bands): 2.3 min on 16 vCPUs (Intel Xeon).", "r²SCAN single point with independent-particle optics (12 atoms, 108 k-points, 113 bands, k·p interpolation between the k-points): 42 s on 4 vCPUs (Intel Xeon).", "Together these used 6.5 vCPU-hours."]}}